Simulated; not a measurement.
{"formula": "TiMo2Se4S2", "space_group": "P3m1", "property": "Seebeck coefficient against doping and temperature", "of": {"carriers": "electrons"}, "method": {"name": "Boltzmann equation at a constant relaxation time, on r²SCAN's bands with spin–orbit coupling and without rVV10", "program": "The DFT code and BoltzTraP2 26.3.1", "known_error": "In our tests on six undoped semimetals at 300 K, it had the wrong sign in four, and missed the measured coefficients by 9 to 177 μV/K. In later tests with the DFT code on ScAs and WSi₂, whose bands overlap by over 1 eV, it had the right signs, and missed their small coefficients by up to 7 μV/K. Our only test on a doped crystal whose bands overlap by over 0.1 eV in r²SCAN was Cu₃SbSe₄, which is really a semiconductor, and there it missed measured coefficients by up to 340 μV/K. Our checks add no k-points between the lines that a note describes, so a value can occasionally be off by several times what they show, above all where many bands cross near an edge, as in a supercell."}, "notes": ["Each mass is that of one parabolic band with as many electrons and the same conductivity or Seebeck coefficient. Those are of the electrons alone, and count the undoped crystal's own among them.", "While one sign of carrier conducts, the coefficient depends on how the relaxation time changes with energy, and not on its length. The second set of values has scattering in proportion to the density of states, which in doped crystals missed measurements by more, nearly always falling short, and sometimes had the wrong sign. Among undoped semimetals it had the measured sign in CoSi, NbP, NbAs, TaAs and ScAs, but on r²SCAN's bands not in Fe₂VAl.", "Doping only moves the Fermi level in the static crystal's bands, which is crude at 10²¹ per cm³. Phonon drag and polarons are left out, and whether the crystal can be so doped or so heated isn't calculated."], "caution": "Some of these results are doubtful; see the notes after them.", "structure": {"cell": {"a": 3.315, "c": 19.614}, "sites": [["Ti", "1a", 0, 0, 0], ["Mo", "1a", 0, 0, 0.348], ["Mo", "1b", "1/3", "2/3", 0.6791], ["Se", "1a", 0, 0, 0.595], ["Se", "1a", 0, 0, 0.7635], ["Se", "1b", "1/3", "2/3", 0.2637], ["Se", "1b", "1/3", "2/3", 0.4322], ["S", "1b", "1/3", "2/3", 0.0764], ["S", "1b", "1/3", "2/3", 0.9233]], "relaxed_in": "r²SCAN+rVV10", "starting_structure": "a calculated one from the Alexandria database"}, "values": {"net_doping_per_cm3": [1e+18, 1e+19, 1e+20, 1e+21], "seebeck_coefficient_microvolt_per_K": {"300 K": [-39, -40, -49, -59], "600 K": [3, 2, -9, -63], "900 K": [41, 40, 32, -29]}, "seebeck_coefficient_with_scattering_by_density_of_states_microvolt_per_K": {"300 K": [84, 85, 92, 64], "600 K": [55, 55, 60, 74], "900 K": [47, 47, 49, 55]}, "seebeck_coefficient_by_axis_microvolt_per_K": {"a": {"300 K": [-40, -41, -50, -61], "600 K": [-5, -6, -16, -66], "900 K": [26, 25, 17, -39]}, "c": {"300 K": [-20, -20, -20, 5], "600 K": [172, 171, 159, 94], "900 K": [217, 218, 220, 224]}}, "conductivity_over_relaxation_time_1e18_per_ohm_m_s": {"300 K": [8.8, 8.8, 9.3, 15], "600 K": [12, 12, 12, 15], "900 K": [17, 17, 17, 17]}, "conductivity_over_relaxation_time_by_axis_1e18_per_ohm_m_s": {"a": {"300 K": [13, 13, 13, 22], "600 K": [17, 17, 17, 22], "900 K": [23, 23, 23, 25]}, "c": {"300 K": [0.99, 1.0, 1.0, 1.2], "600 K": [1.6, 1.6, 1.5, 1.1], "900 K": [3.9, 3.9, 3.6, 1.9]}}, "undoped_seebeck_coefficient_microvolt_per_K": {"300 K": -39, "600 K": 3, "900 K": 41}, "undoped_seebeck_coefficient_with_scattering_by_density_of_states_microvolt_per_K": {"300 K": 84, "600 K": 55, "900 K": 47}, "undoped_seebeck_coefficient_by_axis_microvolt_per_K": {"a": {"300 K": -40, "600 K": -5, "900 K": 26}, "c": {"300 K": -20, "600 K": 172, "900 K": 217}}, "undoped_conductivity_over_relaxation_time_1e18_per_ohm_m_s": {"300 K": 8.8, "600 K": 12, "900 K": 17}, "undoped_conductivity_over_relaxation_time_by_axis_1e18_per_ohm_m_s": {"a": {"300 K": 13, "600 K": 17, "900 K": 23}, "c": {"300 K": 0.99, "600 K": 1.6, "900 K": 3.9}}, "undoped_carriers_of_each_sign_per_cm3": {"300 K": 2.7e+20, "600 K": 3.8e+20, "900 K": 5.6e+20}, "fermi_level_above_the_conduction_band_bottom_eV": {"300 K": [-0.01, -0.01, 0.0, 0.05], "600 K": [-0.05, -0.05, -0.04, 0.03], "900 K": [-0.07, -0.07, -0.06, 0.01]}, "conductivity_mass_in_electron_masses": {"300 K": [2.6, 2.6, 2.6, 2.8], "600 K": [3.0, 3.0, 3.0, 3.2], "900 K": [3.4, 3.4, 3.4, 3.6]}, "seebeck_mass_in_electron_masses": {"300 K": [4.8, 4.8, 4.7, 3.9], "600 K": [3.7, 3.7, 3.7, 3.3], "900 K": [3.0, 3.0, 3.0, 2.7]}, "highest_power_factor_over_relaxation_time_1e10_W_per_m_K2_s": {"300 K": 5.1, "600 K": 5.9, "900 K": 1.4}, "doping_at_that_power_factor_per_cm3": {"300 K": 8e+20, "600 K": 1e+21, "900 K": 1e+21}, "seebeck_coefficient_at_that_power_factor_microvolt_per_K": {"300 K": -62, "600 K": -63, "900 K": -29}, "overlap_of_these_bands_eV": 0.15}, "ground_state": {"method": "r²SCAN+rVV10", "program": "dft", "energy_above_hull_meV_per_atom": 70, "magnetic_order": "none"}, "notes_on_the_results": {"notes": ["The undoped crystal's own electrons and holes change the coefficient by 10 μV/K or more up to 10²¹ per cm³ at 300 K, up to 10²¹ at 600 K and up to 10²¹ at 900 K, and the second set's often at heavier doping and lower temperature too. Those values, of which some even have their sign reversed, hang on the overlap, and on giving electrons and holes the same relaxation time. r²SCAN can close a real gap. HSE06 gives these bands a gap of 0.05 eV.", "The bands have an overlap of 0.15 eV, against an overlap of 0.15 eV without spin–orbit coupling. A narrow gap or an overlap can change much with the method, and these results with it.", "The sums count the calculated bands' states within 1.2 eV of the band edges, with BoltzTraP2's limit on the Fermi function's argument (fd._FD_XMAX) set to 60. For the second set, our script finds the mean squared velocity at each energy in bins of 0.005 meV, on up to eight randomly shifted k-meshes.", "BoltzTraP2 interpolated the bands from 675 k-points that symmetry leaves distinct, and misses further points near the edges by about 1 meV. The crystal's lattice planes lie up to 19.6 Å apart, so each k-point near a band edge was put on a line of 16 across the zone, at right angles to those planes. As a check, the sums were repeated with lines of half as many, and with a Fourier series that is smoother from one line to the next, and on a coarser mesh of the interpolated bands, each time with other random shifts. That changes the given tables of Seebeck coefficients and conductivities by 1% or less, with a coefficient's size taken as at least 86 μV/K and at most 500.", "If the real crystal has a gap, even HSE06 may leave it too narrow or closed, since the structure was relaxed without one, which can move the bonds that set it.", "The undoped values hang on the overlap, and the coefficient above all on the assumption that electrons and holes have the same relaxation time. At 300 K the two sets disagree even in its sign, so the bands alone don't settle it.", "The values without an axis are for grains of all orientations side by side. It can conduct under 5% as well along c as it does at best, so the coefficient there is of little use, and a few carriers of the other sign can set it.", "The highest power factor is sought among the dopings of 10¹⁷ to 10²¹ per cm³ that give the coefficient the carriers' own sign, and leave the Fermi level within 0.5 eV of the overlap. At 600 and 900 K it is still rising at one of those limits. At 300, 600 and 900 K its coefficient is under 100 μV/K in size, so the carriers' own conduction of heat would leave a poor thermoelectric.", "The remaining notes are on the crystal's structure and ground state.", "The ground state's bands, in r²SCAN+rVV10, touch or overlap only slightly, and that functional can close a real gap."]}, "run_times": {"this_property": ["r²SCAN single point, 2 runs (9 atoms): 17 s (98 k-points) and 41 s (450 k-points) on 4 vCPUs (Intel Xeon).", "r²SCAN single point with band energies, 2 runs (9 atoms, 288 k-points): 22 s (bands at 172 k-points) and 28 s (bands at 428 k-points) on 16 vCPUs (Intel Xeon).", "r²SCAN single point with band energies (9 atoms, 288 k-points, bands at 14 k-points): 56 s on 4 vCPUs (Intel Xeon).", "r²SCAN+SOC single point with band energies, 3 runs (9 atoms, 441 k-points): from 40 s (bands at 14 k-points) to 68 s (bands at 159 k-points) on 16 vCPUs (Intel Xeon), summing to 2.5 min.", "r²SCAN+SOC single point with band energies, 3 runs (9 atoms, 441 k-points, bands at 172 k-points): 4.1 to 4.4 min each on 4 vCPUs (Intel Xeon), summing to 13 min.", "BoltzTraP2, band interpolation and Boltzmann transport, 4 runs (9 atoms, 14 bands): from 20 s (343 irreducible k-points) to 92 s (675 irreducible k-points) on 4 vCPUs (AMD EPYC), summing to 4.1 min.", "Together these used 2.1 vCPU-hours."]}}